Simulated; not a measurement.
{"formula": "C8H7NO3S", "space_group": "P2_1/m", "property": "spin–orbit splittings at the band edges", "method": {"name": "r²SCAN with spin–orbit coupling", "program": "dft", "known_error": "In our tests on 11 semiconductors with no atom heavier than tellurium, r²SCAN's split-off energies were typically 5% under the measured ones (in Carrier and Wei, arXiv:cond-mat/0403409), while its gaps are usually too narrow, and its spin splittings have had only one test against measurement (Sakano et al., arXiv:1205.3005)."}, "notes": ["The bands, and so the gap, were made self-consistent with spin–orbit coupling, with no atom moved.", "The crystal has an inversion, which with time reversal keeps every level twofold, so no band's spins are split.", "Coordinates of k are in the reciprocal axes of the conventional cell.", "The remaining notes are on the crystal's structure and ground state.", "In a crystal of molecules, the gap in r²SCAN+rVV10 was typically 35 to 45% narrower than by G₀W₀ in our tests."], "values": {"r²SCAN_gap_without_the_coupling_eV": 3.72, "r²SCAN_gap_with_the_coupling_eV": 3.72, "valence_top_at": "zone-boundary point k = (0.5, 0, 0)", "conduction_bottom_at": "zone-boundary point k = (0.5, 0, −0.5)", "valence_spin_splitting_meV": 0, "valence_spin_splitting_coefficient_α_eV_Å": 0, "conduction_spin_splitting_meV": 0, "conduction_spin_splitting_coefficient_α_eV_Å": 0}, "structure": {"cell": {"a": 7.299, "b": 6.563, "c": 8.666, "beta": 103.14}, "sites": [["C", "2e", 0.0682, 0.25, 0.0297], ["C", "2e", 0.0652, 0.25, 0.1891], ["C", "2e", 0.2392, 0.25, 0.984], ["C", "2e", 0.2369, 0.25, 0.2996], ["C", "2e", 0.4108, 0.25, 0.0912], ["C", "2e", 0.4061, 0.25, 0.2512], ["C", "2e", 0.8399, 0.25, 0.5989], ["C", "2e", 0.9028, 0.25, 0.8947], ["H", "2e", 0.2398, 0.25, 0.4253], ["H", "2e", 0.5425, 0.25, 0.0536], ["H", "2e", 0.538, 0.25, 0.3384], ["H", "2e", 0.6971, 0.25, 0.6176], ["H", "2e", 0.932, 0.25, 0.2244], ["H", "4f", 0.139, 0.614, 0.4673], ["O", "2e", 0.738, 0.25, 0.9001], ["O", "4f", 0.2549, 0.0632, 0.7135], ["N", "2e", 0.9644, 0.25, 0.755], ["S", "2e", 0.1985, 0.25, 0.7765]], "relaxed_in": "r²SCAN+rVV10", "starting_structure": "a measured one from the Crystallography Open Database"}, "ground_state": {"method": "r²SCAN+rVV10", "program": "dft", "energy_above_hull_meV_per_atom": 262, "magnetic_order": "none"}, "notes_on_the_results": {"notes": ["Without the coupling, neither edge is a threefold level that lies clear of the other bands, so no split-off energy is given.", "The remaining notes are on the crystal's structure and ground state.", "Its volume ends 6% smaller than in the measured structure from which it began. The calculation leaves out thermal and zero-point expansion."]}, "run_times": {"this_property": ["r²SCAN single point (40 atoms, 24 k-points): 23 s on 4 vCPUs (Intel Xeon).", "r²SCAN single point (40 atoms, 96 k-points): 7 s on 16 vCPUs (AMD EPYC).", "r²SCAN single point with band energies, 3 runs (40 atoms, 24 k-points): from 7 s (bands at 38 k-points) to 19 s (bands at 20 k-points) on 16 vCPUs (AMD EPYC), summing to 35 s.", "r²SCAN+SOC single point with band energies (40 atoms, 24 k-points, with a search for the band edges over many further k-points): 17 s on 16 vCPUs (AMD EPYC).", "Together these used 17 vCPU-minutes."]}}